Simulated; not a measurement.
{"formula": "CaLuGaO4", "space_group": "Pnma", "property": "refractive index and optical absorption", "method": {"name": "r²SCAN by independent particles, moved to HSE06's gap, without excitons, local fields, phonons or spin–orbit coupling", "program": "dft", "known_error": "In our tests on 54 crystals with direct gaps over 1.2 eV, it missed the refractive index measured below the gap by 3% on average, while Abbe numbers were about a quarter too high, and absorption near the edge was often only half the measured."}, "notes": ["r²SCAN puts lutetium's filled 4f level too high, so it may form the valence top here or mix into it, where a real crystal's doesn't.", "The remaining notes are on the crystal's structure and ground state.", "The gap in r²SCAN is typically 20 to 30% too narrow, by our tests."], "structure": {"cell": {"a": 11.199, "b": 6.47, "c": 5.262}, "sites": [["Ca", "4a", 0, 0, 0], ["Lu", "4c", 0.2223, 0.25, 0.4982], ["Ga", "4c", 0.4005, 0.25, 0.944], ["O", "4c", 0.0528, 0.25, 0.7004], ["O", "4c", 0.3968, 0.25, 0.2862], ["O", "8d", 0.1731, 0.5301, 0.2713]], "relaxed_in": "r²SCAN", "starting_structure": "a guess, made by putting other elements into another crystal's structure, and relaxing or resizing it with learned potentials"}, "values": {"refractive_index_at_long_wavelengths": 1.82, "electronic_permittivity": 3.3, "refractive_index_at_589_nm": 1.84, "refractive_index_at_589_nm_by_polarisation": {"along a": 1.83, "along b": 1.84, "along c": 1.84}, "birefringence_at_long_wavelengths": 0.01, "birefringence_at_589_nm": 0.01, "abbe_number": 48, "onset_of_direct_absorption_at_1_per_μm_eV": 5.23, "onset_above_band_gap_eV": 0.05, "onset_of_direct_absorption_at_10_per_μm_eV": 6.47, "direct_absorption_at_589_nm_per_μm": 0, "efficiency_of_an_ideal_solar_cell_0.5_μm_thick_by_direct_absorption_percent": 0.0}, "ground_state": {"method": "r²SCAN", "program": "dft", "energy_above_hull_meV_per_atom": 0, "magnetic_order": "none"}, "notes_on_the_results": {"notes": ["Every transition is moved up by 1.21 eV, which makes the least direct gap 5.17 eV, as in HSE06. That is also its band gap.", "The transition across r²SCAN's least direct gap, at Γ, is allowed: its Kane energy 2|p|²/m is 1.79 eV, as a mean over polarisations (5.4 along a, 0.00 along b and 0.00 along c). Another strong transition lies only 0.09 eV higher, and isn't counted.", "Some polarisation reaches 1 per μm at 5.19 eV, and at 5.33 eV all of them do, a spread of 0.15 eV. By axis, it is first reached at 5.19 eV along a, 5.24 eV along b and 5.33 eV along c.", "Up to 12 eV, the mean ε₂, smoothed by 0.1 eV, has peaks of 4.7 at 9.1 eV and 4.6 at 9.7 eV.", "The onsets share the error of HSE06's gap. In our tests on crystals other than halides to which it gave 4 to 6 eV, HSE06 missed 14 measured band gaps by 0.4 eV on average, nearly always too narrow, and 28 edges of absorption by as much, either way."]}, "run_times": {"this_property": ["HSE06 single point with band energies (28 atoms, 18 k-points, bands at 6 k-points): 29 s on 16 vCPUs (Intel Xeon).", "r²SCAN single point with independent-particle optics (28 atoms, 48 k-points, 24-point k-mesh for the optics, 267 bands, k·p interpolation between the k-points): 3.1 min on 4 vCPUs (Intel Xeon).", "r²SCAN single point with independent-particle optics (28 atoms, 48 k-points, 1 k-point for the optics, 88 empty bands): 64 s on 4 vCPUs (Intel Xeon).", "Together these used 25 vCPU-minutes."]}}